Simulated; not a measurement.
{"formula": "BaLaBS4", "space_group": "P2_1/m", "property": "relaxed structure and formation energy", "method": {"name": "r²SCAN", "program": "dft", "known_error": "On compounds other than oxides and halides in our tests, it missed measured formation enthalpies by 0.06 eV per atom and volumes by 1.6% on average. Its competing phases and elements may have used any of our builds. Put on one zero, their energies agreed within 0.13 meV per atom in nine of ten, but about one magnetic run in fifty ended in another state."}, "notes": ["A learned potential took the relaxation's first steps, and DFT finished it. No distortion of lower symmetry was looked for, except any that an order of spins or orbitals brings, so the crystal may be unstable against one.", "The hull is built from a list of measured and predicted phases of these elements, in the same method. Most of those were relaxed by a learned potential and then loosely by DFT, which in a few left the potential's cell as it was.", "A label such as S1 counts that element's sites, in the structure's order.", "Our list of phases has no other structure of this formula, so none was compared.", "The gap in r²SCAN is typically 20 to 30% too narrow, by our tests."], "values": {"formation_energy_eV_per_atom": -1.845, "energy_above_hull_meV_per_atom": 0, "cohesive_energy_eV_per_atom": 5.27, "band_gap_eV": 2.59, "gap_is_direct": false, "least_direct_gap_eV": 2.72, "density_g_per_cm3": 4.24, "volume_Å3_per_atom": 23.21, "magnetic_order": "none", "dimensions_of_bonding": 3, "is_polar": false, "nearest_neighbours_Å": {"B–S": 1.93, "La–S": 2.85, "Ba–S": 3.19}, "neighbours": {"Ba": "8 S at 3.19 to 3.33 Å [1 more S at 4.08 Å]", "La": "9 S (6 at 2.85 to 2.98 and 3 at 3.36 to 3.37 Å)", "B": "4 S (2 at 1.93, 1 at 1.95 and 1 at 1.98 Å)", "S1": "1 B at 1.98 Å, 4 La (1 at 2.92, 2 at 3.36 and 1 at 3.37 Å) and 1 Ba at 3.29 Å", "S2": "1 B at 1.95 Å, 1 La at 2.85 Å and 3 Ba (1 at 3.23 and 2 at 3.33 Å)", "S3": "1 B at 1.93 Å, 2 La at 2.97 and 2.98 Å and 2 Ba at 3.19 and 3.25 Å"}, "shortest_distances_of_other_pairs_Å": {"La–B": 3.25, "Ba–B": 3.67}, "lowest_mixture_of_other_formulas": [{"formula": "Ba7B4S13", "space_group": "C2/c", "share_of_atoms": 0.49, "formation_energy_eV_per_atom": -1.745, "structure_is_from": "the Materials Project"}, {"formula": "LaBS3", "space_group": "Pna2_1", "share_of_atoms": 0.306, "formation_energy_eV_per_atom": -1.556, "structure_is_by_analogy": true}, {"formula": "La2S3", "space_group": "Pnma", "share_of_atoms": 0.204, "formation_energy_eV_per_atom": -2.517, "structure_is_from": "the Materials Project"}], "energy_above_that_mixture_meV_per_atom": -1}, "structure": {"cell": {"a": 6.136, "b": 6.484, "c": 8.634, "beta": 108.96}, "sites": [["Ba", "2e", 0.2011, 0.25, 0.4206], ["La", "2e", 0.281, 0.25, 0.9552], ["B", "2e", 0.6961, 0.25, 0.7986], ["S", "2e", 0.8564, 0.25, 0.0383], ["S", "2e", 0.8943, 0.25, 0.6622], ["S", "4f", 0.4991, 0.509, 0.2482]], "relaxed_in": "r²SCAN", "before_relaxation": {"source": "a calculated one from the Alexandria database", "space_group": "P2_1/m", "cell": {"a": 6.167, "b": 6.498, "c": 8.657, "beta": 108.64}, "sites": [["Ba", "2e", 0.2042, 0.25, 0.4219], ["La", "2e", 0.2795, 0.25, 0.9546], ["B", "2e", 0.6985, 0.25, 0.801], ["S", "2e", 0.857, 0.25, 0.0386], ["S", "2e", 0.895, 0.25, 0.6632], ["S", "4f", 0.4967, 0.5096, 0.2454]]}}, "notes_on_the_results": {"notes": ["Through its 8 S, Ba shares faces with 2 La, edges with 4 Ba, 2 La and 3 B, and corners with 2 Ba, 5 La and 2 B. Through its 9 S, La shares faces with 2 Ba, 2 La and 1 B, edges with 2 Ba, 2 La and 3 B, and corners with 5 Ba and 4 La. Through its 4 S, B shares a face with 1 La, edges with 3 Ba and 3 La, and corners with 2 Ba.", "The formation energy is relative to bcc Ba, double hcp La, α-rhombohedral B and orthorhombic S₈.", "The relaxed crystal is itself among the listed phases, one from Alexandria.", "No moments survive from a start with parallel spins.", "The band gap is indirect, from Γ to a point near k = (0.33, 0, 0.02). The least direct gap lies at a point near k = (0.26, 0, −0.01). Here k is in the reciprocal axes of the conventional cell."]}, "run_times": {"relaxation_and_ground_state": ["The learned potential PET-MAD, first guess at the structure, which DFT may not use (14 atoms): 14 s on 4 vCPUs (AMD EPYC).", "r²SCAN single point, 2 runs (14 atoms): 17 s (30 k-points, spin-polarised) and 20 s (120 k-points) on 4 vCPUs (AMD EPYC).", "r²SCAN relaxation (14 atoms, 30 k-points, 6 steps): 10 s on 16 vCPUs (AMD EPYC).", "r²SCAN single point with band energies, 2 runs (14 atoms, 30 k-points): 9 s (bands at 43 k-points) and 11 s (bands at 76 k-points) on 16 vCPUs (AMD EPYC).", "r²SCAN single point with band energies (14 atoms, 30 k-points, bands at 20 k-points): 12 s on 4 vCPUs (AMD EPYC).", "Together these used 12 vCPU-minutes."]}}